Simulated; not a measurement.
{"material": "amorphous SiO₂/largely crystalline HfO₂ with an oxide layer of 75% Al and 25% Ce", "family": "dipole layers between amorphous silica and largely crystalline hafnia", "design": {"dopant": "Al", "codopant": "Ce", "share": 25}, "added_cations_1e14_per_cm2": {"Al": 5.44, "Ce": 1.81}, "method": "Learned potentials made this structure. NEP89 quenched the two films, and PET-MAD relaxed them, and then, with every mass set to 25 u, melted the middle of the stack at 5000 K, held it at 3200 K for 4.5 ps, cooled it to 1400 K in 9 ps and then to 100 K, and relaxed it. r²SCAN at 500 eV (PAW, Γ point, dipole correction) then relaxed it for up to 12 steps, towards 0.12 eV/Å. Atoms tagged 0 stayed where the potentials put them, and those tagged 2 moved as one body. The undoped stacks' and crystalline oxides' values were calculated beforehand in the DFT code, with the same PAW files. A threshold shift is the vacuum step of a blank, which is the same stack with a layer of HfO₂, less this stack's.", "check_against_measurements": "This method missed its check: for six elements, differences between mean shifts were 0.32 V off, where 0.25 was allowed and predicting no change gives 0.44. That supports a large change's direction, and not its size. The other quantities are unchecked. Measured with Al alone, in other stacks: +40 mV for each 10¹⁴/cm² (Suarez-Segovia et al., IEEE Electron Device Letters), and +0.12 V for 0.56 nm of its oxide (Zheng et al., IEEE Transactions on Electron Devices, 2022). No measured shift was compared for Ce.", "limits": "There is no silicon channel, gate metal or fixed charge, and the layer was put at the interface by hand. The potentials have no explicit long-range electrostatics. PET-MAD's energies favour large dipoles more than r²SCAN's do, so it probably exaggerates differences between layers. The slab's free faces can set its gap. The melt's height is fixed by an assumed volume for each oxide, which the added thickness mostly repeats.", "note": "This is one small glass. Its step scatters from glass to glass by 0.6 to 1.2 V, depending on the layer, so only the mean of many is a prediction. A state's shares are as the DFT code divides it among the atoms, and another division would give other shares.", "zero_of_the_shifts": "The blank only adds HfO₂ to HfO₂, which should shift nothing, yet its vacuum step lies 0.26 ± 0.05 V from that of the stack with no layer, for an unknown cause. So the zero of these shifts is unsure by about that much, and those from the blank were mostly more negative than the measured ones. This layer's mean shift is negative from the blank and positive from the stack with no layer, so the calculation doesn't show which way it moves a threshold.", "threshold_shift_of_all_cells_V": {"mean": -0.021, "standard_error": 0.073, "cells": 122, "mean_from_the_stack_with_no_layer": 0.248}, "r2SCAN": {"vacuum_step_hafnia_less_silica_eV": -2.462, "slab_gap_eV": 1.784, "highest_filled_state_shares": {"O": 0.95, "Si": 0.02, "Hf": 0.02, "Al": 0.01, "Ce": 0.0}, "lowest_empty_state_shares": {"O": 0.04, "Si": 0.0, "Hf": 0.0, "Al": 0.0, "Ce": 0.96}, "threshold_shift_V": 0.539, "largest_force_left_eV_per_angstrom": 0.1, "dopants": {"Al": {"effective_coordination_number": 4.21, "oxygen_bond_angstrom": 1.801, "share_of_its_oxygens_on_Si": 0.32, "share_of_its_oxygens_on_Hf": 0.45}, "Ce": {"effective_coordination_number": 4.22, "oxygen_bond_angstrom": 2.209, "share_of_its_oxygens_on_Si": 0.09, "share_of_its_oxygens_on_Hf": 0.64}}, "Si_O_Si_bridges": 42, "oxygens_on_one_Si": 12, "O_O_bonds": 0}, "structure_from_the_learned_potentials": {"cell_angstrom": [10.5, 10.5, 29.0], "elements": "O O O O O Si O Si O O O O Si O Si O Si O Si O O O O Si O Si Si Si O Si O O O Si O Si Si O Si Si O O Si O O Si O Si O O O O O O O Si Si O O O O Si O O O O O O Si O O Si O O O O Hf O Hf Hf Hf Hf O O O O O O O Hf O O O O O O Hf O Hf Hf O O O O O O Hf O O O O Hf O Hf O O O Hf O Hf O O O O Hf O O O O O Hf Hf Hf O O Hf Hf O O Hf O Hf Hf Hf Al Ce O O O O O Al O O Al O O O Al Al Ce O Al O O", "tags": "111010001010100110011111111010010001111111010010001100111010000001000010112111222221212221211121221211112122112121212222221122122212111112112112111111111111111111111", "positions_angstrom": [[4.061, 1.82, 10.472], [2.538, 7.612, 9.942], [0.301, 2.692, 14.981], [7.817, 4.798, 8.139], [10.477, 4.058, 12.308], [1.522, 1.25, 6.388], [5.402, 3.393, 7.882], [4.64, 0.647, 6.519], [6.175, 9.51, 13.06], [2.52, 8.545, 5.568], [4.135, 4.602, 9.923], [1.077, 5.396, 6.869], [4.495, 0.493, 9.647], [9.558, 6.74, 8.1], [8.636, 4.002, 6.983], [9.439, 1.044, 9.469], [2.396, 7.158, 11.489], [3.071, 0.876, 6.274], [10.462, 2.067, 8.742], [2.644, 0.791, 15.694], [0.915, 6.434, 11.562], [7.383, 6.875, 9.537], [3.832, 0.939, 13.057], [4.045, 4.538, 16.415], [0.583, 2.964, 9.94], [8.668, 7.547, 13.458], [6.581, 0.034, 11.874], [1.106, 8.886, 6.286], [9.922, 8.512, 13.339], [4.436, 5.568, 5.887], [0.708, 10.421, 5.825], [8.794, 5.346, 10.627], [4.964, 9.688, 5.886], [10.241, 6.297, 6.681], [1.336, 2.779, 5.783], [9.542, 0.336, 10.93], [4.578, 4.943, 11.447], [10.083, 1.579, 12.037], [3.653, 2.159, 12.025], [0.602, 2.831, 11.534], [3.6, 6.153, 11.907], [6.13, 5.412, 11.496], [2.011, 4.146, 6.415], [2.067, 7.154, 16.416], [1.316, 8.785, 7.912], [4.153, 4.334, 8.367], [2.053, 2.493, 12.069], [5.995, 3.208, 6.358], [0.04, 7.7, 5.903], [4.352, 5.691, 7.508], [1.186, 0.039, 13.707], [7.707, 7.424, 12.139], [7.597, 3.036, 6.252], [9.241, 5.176, 6.014], [3.117, 10.132, 9.551], [0.23, 5.579, 12.763], [7.416, 6.293, 11.054], [9.753, 3.099, 7.724], [8.127, 10.28, 11.388], [5.626, 4.54, 5.493], [3.855, 8.33, 7.807], [4.02, 8.399, 6.177], [4.667, 7.1, 5.441], [5.421, 1.825, 5.754], [1.115, 1.322, 7.933], [5.66, 10.318, 10.547], [2.792, 3.655, 7.768], [5.012, 0.698, 8.104], [2.661, 8.774, 8.829], [3.067, 4.83, 5.373], [4.371, 3.602, 12.342], [8.626, 5.834, 9.069], [6.156, 0.678, 15.426], [7.17, 3.237, 14.969], [2.274, 2.035, 23.626], [7.016, 10.385, 17.743], [5.917, 6.894, 18.258], [7.917, 2.387, 17.859], [7.523, 8.433, 23.199], [2.272, 5.846, 22.103], [0.523, 8.434, 23.201], [0.523, 3.182, 23.201], [7.524, 6.96, 21.811], [9.312, 2.947, 19.934], [0.522, 9.684, 21.616], [2.398, 5.622, 19.996], [0.524, 1.711, 21.811], [5.774, 7.288, 23.625], [0.524, 4.434, 21.618], [4.124, 4.155, 19.59], [9.271, 9.727, 23.572], [7.827, 7.816, 18.476], [0.749, 5.545, 18.084], [9.679, 5.6, 16.196], [9.272, 2.035, 23.624], [9.307, 5.523, 19.846], [4.024, 8.432, 23.202], [7.522, 1.71, 21.81], [1.184, 5.474, 15.841], [5.772, 5.846, 22.103], [7.474, 5.299, 17.93], [2.398, 3.15, 19.224], [0.284, 0.539, 18.0], [5.75, 0.316, 20.048], [2.273, 7.286, 23.627], [4.823, 3.136, 16.555], [5.772, 0.597, 22.1], [9.273, 7.286, 23.626], [5.804, 5.517, 19.975], [2.287, 8.52, 19.853], [4.021, 4.432, 21.62], [0.567, 4.103, 19.491], [7.522, 9.683, 21.615], [5.912, 1.53, 17.386], [4.021, 9.682, 21.618], [5.654, 8.329, 19.641], [2.27, 9.728, 23.575], [2.272, 0.597, 22.101], [0.523, 6.96, 21.812], [9.273, 0.598, 22.1], [5.773, 2.037, 23.625], [5.772, 4.478, 23.577], [5.705, 7.663, 16.383], [0.166, 8.016, 18.524], [7.523, 3.182, 23.201], [4.023, 1.71, 21.812], [4.198, 0.605, 17.952], [4.022, 6.959, 21.815], [7.521, 4.433, 21.618], [2.27, 4.477, 23.578], [7.305, 9.585, 19.472], [9.273, 5.847, 22.102], [9.273, 6.47, 18.041], [4.092, 5.794, 15.425], [9.166, 0.195, 19.861], [4.031, 9.69, 19.436], [6.152, 9.158, 14.983], [9.272, 4.476, 23.574], [4.268, 5.327, 17.905], [2.098, 7.064, 18.552], [5.773, 9.728, 23.574], [0.632, 9.763, 19.517], [7.515, 3.979, 19.471], [4.023, 3.182, 23.202], [9.455, 1.686, 18.621], [8.96, 3.374, 15.833], [2.279, 0.435, 19.932], [5.723, 2.984, 19.186], [2.32, 8.432, 12.482], [0.235, 9.798, 11.018], [3.848, 8.001, 17.938], [10.416, 1.284, 13.953], [1.329, 5.583, 13.941], [7.782, 8.009, 14.719], [7.062, 1.651, 14.192], [6.581, 1.509, 12.537], [8.76, 1.215, 14.51], [9.319, 6.024, 13.439], [0.77, 9.219, 12.573], [3.865, 7.544, 16.028], [2.132, 1.789, 17.267], [0.029, 3.014, 17.791], [2.987, 10.398, 14.195], [3.993, 8.995, 14.92], [2.467, 4.031, 16.418]]}, "structure_after_r2SCAN": {"cell_angstrom": [10.5, 10.5, 29.0], "elements": "O O O O O Si O Si O O O O Si O Si O Si O Si O O O O Si O Si Si Si O Si O O O Si O Si Si O Si Si O O Si O O Si O Si O O O O O O O Si Si O O O O Si O O O O O O Si O O Si O O O O Hf O Hf Hf Hf Hf O O O O O O O Hf O O O O O O Hf O Hf Hf O O O O O O Hf O O O O Hf O Hf O O O Hf O Hf O O O O Hf O O O O O Hf Hf Hf O O Hf Hf O O Hf O Hf Hf Hf Al Ce O O O O O Al O O Al O O O Al Al Ce O Al O O", "tags": "111010001010100110011111111010010001111111010010001100111010000001000010112111222221212221211121221211112122112121212222221122122212111112112112111111111111111111111", "positions_angstrom": [[4.075, 1.842, 10.404], [2.557, 7.577, 9.91], [0.56, 2.442, 14.992], [7.817, 4.798, 8.139], [10.402, 3.958, 12.344], [1.522, 1.25, 6.388], [5.402, 3.393, 7.882], [4.64, 0.647, 6.519], [6.388, 9.669, 13.136], [2.52, 8.545, 5.568], [4.152, 4.592, 9.924], [1.077, 5.396, 6.869], [4.519, 0.48, 9.641], [9.558, 6.74, 8.1], [8.636, 4.002, 6.983], [9.45, 1.029, 9.445], [2.44, 7.067, 11.431], [3.071, 0.876, 6.274], [10.462, 2.067, 8.742], [2.818, 0.738, 15.552], [0.975, 6.296, 11.464], [7.391, 6.876, 9.56], [3.92, 0.925, 12.927], [4.227, 4.638, 16.211], [0.573, 2.967, 9.943], [8.734, 7.594, 13.426], [6.685, 0.078, 11.827], [1.106, 8.886, 6.286], [9.957, 8.583, 13.205], [4.436, 5.568, 5.887], [0.708, 10.421, 5.825], [8.834, 5.365, 10.634], [4.964, 9.688, 5.886], [10.241, 6.297, 6.681], [1.336, 2.779, 5.783], [9.613, 0.26, 10.859], [4.639, 4.917, 11.431], [10.186, 1.467, 11.998], [3.687, 2.173, 11.953], [0.616, 2.788, 11.526], [3.669, 6.125, 11.89], [6.188, 5.366, 11.493], [2.011, 4.146, 6.415], [2.26, 7.334, 16.22], [1.316, 8.785, 7.912], [4.153, 4.334, 8.367], [2.09, 2.532, 12.045], [5.995, 3.208, 6.358], [0.04, 7.7, 5.903], [4.352, 5.691, 7.508], [1.328, -0.048, 13.616], [7.691, 7.406, 12.184], [7.597, 3.036, 6.252], [9.241, 5.176, 6.014], [3.142, 10.109, 9.583], [0.251, 5.506, 12.678], [7.447, 6.286, 11.069], [9.753, 3.099, 7.724], [8.198, 10.21, 11.31], [5.626, 4.54, 5.493], [3.855, 8.33, 7.807], [4.02, 8.399, 6.177], [4.667, 7.1, 5.441], [5.421, 1.825, 5.754], [1.115, 1.322, 7.933], [5.684, 10.32, 10.563], [2.792, 3.655, 7.768], [5.012, 0.698, 8.104], [2.661, 8.774, 8.829], [3.067, 4.83, 5.373], [4.428, 3.581, 12.328], [8.626, 5.834, 9.069], [6.262, 0.955, 15.269], [7.467, 3.435, 14.66], [2.46, 2.14, 23.396], [6.938, 10.238, 17.348], [6.147, 6.972, 18.104], [8.057, 2.37, 17.678], [7.71, 8.537, 22.969], [2.458, 5.951, 21.874], [0.71, 8.538, 22.972], [0.71, 3.287, 22.971], [7.71, 7.064, 21.581], [9.492, 3.04, 19.746], [0.709, 9.789, 21.387], [2.603, 5.747, 19.786], [0.71, 1.816, 21.581], [5.961, 7.392, 23.395], [0.71, 4.539, 21.388], [4.274, 4.254, 19.364], [9.458, 9.831, 23.342], [8.035, 7.911, 18.295], [0.97, 5.665, 17.882], [9.907, 5.675, 16.02], [9.459, 2.14, 23.395], [9.524, 5.636, 19.637], [4.21, 8.537, 22.972], [7.709, 1.814, 21.581], [1.432, 5.625, 15.705], [5.959, 5.951, 21.873], [7.694, 5.379, 17.751], [2.562, 3.266, 18.994], [0.434, 0.668, 17.789], [5.969, 0.461, 19.763], [2.459, 7.39, 23.397], [5.054, 3.272, 16.347], [5.959, 0.702, 21.87], [9.46, 7.39, 23.396], [5.982, 5.611, 19.766], [2.464, 8.643, 19.669], [4.208, 4.537, 21.39], [0.753, 4.212, 19.281], [7.709, 9.788, 21.385], [6.023, 1.626, 17.228], [4.208, 9.787, 21.388], [5.858, 8.445, 19.457], [2.457, 9.832, 23.345], [2.459, 0.702, 21.872], [0.71, 7.065, 21.582], [9.46, 0.702, 21.87], [5.96, 2.141, 23.396], [5.959, 4.583, 23.347], [5.87, 7.653, 16.239], [0.358, 8.128, 18.32], [7.71, 3.286, 22.972], [4.21, 1.815, 21.582], [4.288, 0.772, 17.776], [4.209, 7.064, 21.585], [7.707, 4.538, 21.388], [2.457, 4.582, 23.348], [7.469, 9.697, 19.185], [9.46, 5.951, 21.872], [9.481, 6.574, 17.83], [4.172, 5.888, 15.214], [9.318, 0.298, 19.622], [4.204, 9.809, 19.198], [6.394, 9.339, 15.073], [9.459, 4.58, 23.344], [4.446, 5.446, 17.691], [2.298, 7.206, 18.366], [5.96, 9.832, 23.344], [0.809, 9.877, 19.302], [7.69, 4.059, 19.271], [4.21, 3.286, 22.972], [9.626, 1.803, 18.423], [9.206, 3.441, 15.593], [2.438, 0.545, 19.722], [5.89, 3.108, 18.988], [2.354, 8.311, 12.456], [0.324, 9.736, 10.897], [4.021, 8.165, 17.759], [10.539, 1.147, 13.895], [1.391, 5.446, 13.818], [7.968, 8.11, 14.75], [7.204, 1.801, 14.006], [6.739, 1.605, 12.356], [8.869, 1.257, 14.4], [9.417, 6.081, 13.391], [0.861, 9.178, 12.458], [4.066, 7.628, 15.853], [2.194, 1.909, 16.947], [0.149, 3.168, 17.593], [3.143, 10.358, 14.06], [4.235, 9.076, 14.806], [2.653, 4.117, 16.245]]}, "run_times": ["melt and quench of 2 cells with the learned potential PET-MAD, 64 runs (165 atoms): 2,062 to 5,563 s each on 4 vCPUs (AMD EPYC, Intel Xeon).", "r²SCAN relaxation, 128 runs (165 atoms): 349 to 7,947 s each on 16 vCPUs (AMD EPYC, Intel Xeon).", "HSE06 single point, 4 runs (165 atoms): 695 to 924 s each on 16 vCPUs (AMD EPYC)."]}